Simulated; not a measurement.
{"subject": "Diffusion of one Co adatom on two layers of pseudomorphic Nb on Mo(110)", "series": ["Adatoms on two layers of pseudomorphic Nb on Mo(110), in which the adatom changes", "Co adatoms on Mo(110), with a pseudomorphic cap beneath them, in which the cap changes"], "substrate": "The cell has Mo₄₈Nb₃₂ and one adatom, in 10.89 × 10.89 Å at 109°, and is 24.4 Å high. It was cut from the bcc crystal (a = 3.143 Å in r²SCAN+rVV10), with close-packed rows along x, and its lowest 32 atoms are held. The added element's arrangement is a chosen model, begun on the sites that continue the metal's own stacking, and wasn't compared with others, such as mixed, clustered or misfitted ones. The clean slab was relaxed in each semilocal method, also from one random shake, which found nothing lower by over 0.02 eV. No other reconstruction was tried, whatever the real face does.", "method": {"r²SCAN+rVV10": "Plane-wave PAW in the DFT code, with a cutoff of 510 eV (the middle of a smooth one), 3 × 3 k-points centred on Γ, Gaussian smearing of 0.15 eV extrapolated to zero, and a dipole correction. Spin is collinear, with a free moment. Each site and saddle is converged to 0.03 eV/Å on DFT's own forces, and each saddle's DFT curvature along its path is negative or nearly zero, unless a doubt says otherwise. Forces had an SCF tolerance of 1e-6 eV an atom, which is looser than the default. Each energy had the default, and the program's search for lower electronic states.", "PBEsol": "Converged in the same way at its own lattice constant (-0.4%), with a cutoff of 420 eV. Its points began at r²SCAN+rVV10's, and it had no search of its own for other sites or paths.", "RPBE": "Converged in the same way at its own lattice constant (+1.0%), with a cutoff of 420 eV. Its points began at r²SCAN+rVV10's, and it had no search of its own for other sites or paths.", "search": "The learned potential PET-OMat-S v1.0.0, corrected to this case's 11 r²SCAN+rVV10 points, proposed the structures. From 6 unlike places it found 1 site and traced 2 paths between sites, and 2 exchanges with one surface atom, of which DFT followed the lowest if it came within about 0.6 eV of the hops. Every energy here is DFT's, but which sites a saddle joins, and the stability of each point in other directions, rest on that corrected potential. An exchange that DFT didn't follow can still end far below the adatom's lowest site.", "left_out": "The energies have no zero-point or thermal part, and no spin–orbit coupling. The cell is neutral, and the surface has no defects but those named."}, "known_errors": ["No measurement on a strained, capped, alloyed or partly covered metal was compared. Against 87 measured barriers on flat faces, mostly of metals, r²SCAN+rVV10's median error is 26% (0.08 eV), more often too high than too low, which misses our mark of 20%. Between cases that share an adatom or a substrate and differ by over 0.1 eV, it has the right order in 169 of 186 pairs, with a mean error of 47% of the mean difference. The measurements have errors too, and those of different laboratories sometimes differ severalfold. On the 67 that all three have, the median errors are 25% in r²SCAN+rVV10, 26% in PBEsol and 19% in RPBE.", "Against 26 measured adsorption energies of metal atoms, nearly all on metals, r²SCAN+rVV10's median error is 26% (0.53 eV; always guessing the measured median gives 15%), and it binds too strongly in 21. That misses our mark of 10%.", "A harder search from other starts, begun on another potential, was made for 24 random cases of this sort. It changed none of 31 barriers by over 0.03 eV, and 2 more had a value in only one of the searches. Rearranged structures are only met by chance, and it met one over 0.1 eV below the usual search's lowest in 1 of those cases. In one its lowest site was 1.6 eV (20%) higher.", "In 15 random cases on flat metals, two more layers with a finer k-mesh and more vacuum changed barriers by a mean of 0.01 eV (2% of their mean size) and at most 0.03 eV, and adsorption energies by a mean of 0.04 eV (1% or less of their mean size) and at most 0.14 eV. In 1 case the larger cell gave no barrier. In one more the two cells' lowest sites were unlike structures, 2.8 eV apart.", "In 11 random cases on flat metals, a wider cell changed barriers by a mean of 0.01 eV (3% of their mean size) and at most 0.07 eV, and adsorption energies by a mean of 0.04 eV (1% of their mean size) and at most 0.11 eV. In one more the two cells' lowest sites were unlike structures, 1.1 eV apart."], "meanings": "An adsorption energy is from the clean slab and the free atom, and is negative where the atom binds. A barrier for hopping is the highest saddle on the lowest route that was found from the adatom's lowest site to a copy of it, less that site's energy. A structure counts as rearranged, and not as a site, if an atom of the slab has left its place, or if the adatom lies over 2 Å below where it would touch the slab from above (by covalent radii).", "energies_eV": {"barrier for hopping, in the easiest direction": {"r²SCAN+rVV10": 0.256, "PBEsol": 0.427, "RPBE": 0.345}, "adsorption energy": {"r²SCAN+rVV10": -4.054, "PBEsol": -4.965, "RPBE": -3.76}}, "agreement_between_methods": ["The barrier for hopping spans 0.171 eV among these 3 methods, or 50% of their mean size.", "The adsorption energy spans 1.205 eV among these 3 methods, or 28% of their mean size.", "They agree on the sign of each energy that more than one of them gives."], "rates_per_second": {"about": "At 25, 100, 250 and 400 °C, for crossing one copy of that saddle from the site that its barrier counts from, by transition-state theory with no tunnelling or recrossing. Every method takes r²SCAN+rVV10's prefactors, which treat the adatom alone, on a held slab, as a quantum harmonic oscillator. The prefactors haven't been checked against measurements, and an error of 0.1 eV in a barrier changes a rate 49-fold at 25 °C and 5.6-fold at 400 °C.", "hopping, in the easiest direction": {"prefactor": "1.4e12, 1.4e12, 1.4e12, 1.4e12 (from vibrations of 1.3, 3.6 and 4.9 THz at the site, and 3.3 and 5.2 THz across the saddle)", "r²SCAN+rVV10": "6.6e7, 4.9e8, 4.8e9, 1.7e10", "PBEsol": "8.5e4, 2.4e6, 1.1e8, 8.9e8", "RPBE": "2.1e6, 3.1e7, 6.7e8, 3.7e9", "fastest_over_slowest": "7.8e2, 2.0e2, 44, 19"}}, "routes_in_r²SCAN+rVV10": {"barrier for hopping, in the easiest direction": "Routes of this height span the whole plane. On the corrected potential one of them has 1 move, of 2.7 Å, and advances by (0.9, -2.6) Å."}, "sites_and_saddles_in_r²SCAN+rVV10": {"lowest site": {"place": "a long bridge (the lattice's own site)", "nearest_neighbours_A": "2 Nb at 2.51, 2 Nb at 2.86", "height_over_the_clean_slab's_outermost_atom_A": 1.88, "most_displaced_atom_of_the_slab": "Nb, by 0.06 Å", "adatom's_Bader_charge_e": -0.4, "adatom's_Hirshfeld_moment_muB": 1.88, "cell's_moment_muB": 1.76, "change_in_the_work_function_eV": -0.22, "atoms_around_the_adatom_A": "Co 0.00 0.00 0.00; Nb -0.94 -1.33 -1.91; Nb 0.94 1.33 -1.91; Nb -1.79 1.27 -1.83; Nb 1.79 -1.27 -1.83; Nb -0.01 3.86 -1.86; Nb -3.64 -1.28 -1.86; Nb 3.64 1.27 -1.86; Nb 0.01 -3.86 -1.86; Nb 0.00 0.00 -4.30"}, "saddle of the hop": {"energy_over_the_lowest_site_eV": 0.256, "place": "a short bridge", "nearest_neighbours_A": "1 Nb at 2.47, 1 Nb at 2.48", "height_over_the_clean_slab's_outermost_atom_A": 1.98, "most_displaced_atom_of_the_slab": "Nb, by 0.08 Å", "adatom's_Bader_charge_e": -0.35, "adatom's_Hirshfeld_moment_muB": 1.97, "cell's_moment_muB": 1.97, "change_in_the_work_function_eV": -0.27, "adatom's_rough_share_of_the_motion_along_the_path": 0.97, "atoms_around_the_adatom_A": "Co 0.00 0.00 0.00; Nb 0.47 -1.33 -2.04; Nb -0.47 1.33 -2.03; Nb -2.24 -1.27 -1.91; Nb 2.24 1.28 -1.91; Nb -3.19 1.31 -1.95; Nb 3.20 -1.31 -1.95"}}, "clean_surface": {"work_function_eV": {"r²SCAN+rVV10": 4.85, "PBEsol": 4.76, "RPBE": 4.51}, "top_layer's_d_band_centre_from_the_Fermi_level_eV": {"r²SCAN+rVV10": {"Nb": 0.97}}}, "free_atom": {"moment_muB": {"r²SCAN+rVV10": 3.0, "PBEsol": 3.0, "RPBE": 3.0}}, "notes_on_the_results": {"doubts": ["The methods give the adatom unlike spins at its lowest site, with 1.9 μB in r²SCAN+rVV10, 0.0 μB in PBEsol and 1.0 μB in RPBE."]}, "run_times": ["r²SCAN+rVV10 relaxation of a bulk metal in the DFT code (1 atoms): 9 s on 8 vCPUs (AMD EPYC).", "r²SCAN+rVV10 relaxation of a clean slab (80 atoms): 696 s on 16 vCPUs (AMD EPYC).", "search for sites and paths on the learned potential PET-OMat-S v1.0.0 (81 atoms): 215 s on 8 vCPUs (AMD EPYC).", "r²SCAN+rVV10 single points that steer the search in the DFT code, 3 runs (81 atoms): 17 to 25 s each on one H100.", "search for sites and paths on the learned potential PET-OMat-S v1.0.0, corrected to the DFT points so far, 4 runs (81 atoms): 104 to 395 s each on 8 vCPUs (AMD EPYC).", "r²SCAN+rVV10 points that settle a minimum, and its search for lower states, in the DFT code (81 atoms): 62 s on one H100.", "r²SCAN+rVV10 points that settle a saddle, and its search for lower states, in the DFT code (81 atoms): 68 s on one H100.", "r²SCAN+rVV10 single point of a clean slab, with the search for lower states, in the DFT code (80 atoms): 40 s on one H100.", "r²SCAN+rVV10 states of a free atom in the DFT code (1 atoms): 152 s on 8 vCPUs (AMD EPYC).", "r²SCAN+rVV10 single points for the adatom's vibrations in the DFT code, 2 runs (81 atoms): 56 s each on one H100.", "PBEsol relaxation of a bulk metal in the DFT code (1 atoms): 7 s on 8 vCPUs (AMD EPYC).", "PBEsol relaxation of a clean slab, 2 runs (80 atoms): 24 to 257 s each on 16 vCPUs (AMD EPYC).", "PBEsol single point of a clean slab, with the search for lower states, in the DFT code (80 atoms): 230 s on 16 vCPUs (AMD EPYC).", "PBEsol states of a free atom in the DFT code (1 atoms): 26 s on 8 vCPUs (AMD EPYC).", "PBEsol points that settle a minimum, and its search for lower states, in the DFT code (81 atoms): 58 s on one H100.", "PBEsol points that settle a saddle, and its search for lower states, in the DFT code (81 atoms): 44 s on one H100.", "RPBE relaxation of a bulk metal in the DFT code (1 atoms): 7 s on 8 vCPUs (AMD EPYC).", "RPBE relaxation of a clean slab, 2 runs (80 atoms): 29 to 283 s each on 16 vCPUs (AMD EPYC).", "RPBE single point of a clean slab, with the search for lower states, in the DFT code (80 atoms): 244 s on 16 vCPUs (AMD EPYC).", "RPBE states of a free atom in the DFT code (1 atoms): 30 s on 8 vCPUs (AMD EPYC).", "RPBE points that settle a minimum, and its search for lower states, in the DFT code (81 atoms): 43 s on one H100.", "RPBE points that settle a saddle, and its search for lower states, in the DFT code (81 atoms): 41 s on one H100."]}